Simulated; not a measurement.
{"property": "formation energy and charge levels of a defect in a 2D semiconductor or insulator", "host": "monolayer h-BN (honeycomb)", "formula": "BN", "defect": "Zn on a site of B beside a vacancy on a site of N", "symbol": "Zn_B–v_N", "series": ["Atoms on a site of B, beside a vacancy on a site of N, in monolayer h-BN, with what is put in changing", "Monolayers with Zn on the site of a cation beside a vacancy on the site of an anion, with the host changing"], "method": "Plane-wave PAW DFT in our DFT code, on a free-standing monolayer that repeats only in its plane, with no symmetry and no vibrations. r²SCAN+rVV10 made 67 rough relaxations in a cell of 50 sites at one k-point, from different sites, remade bonds, random moves and net spins, and from the lowest neutral shapes among 120 relaxations in the learned potential PET-MAD and in another. r²SCAN+rVV10 relaxed the lowest few at each charge in the main cell of 162 sites at Γ, and HSE06, which has no dispersion here, relaxed the lowest few of those, and each charge's shape at the next. r²SCAN+rVV10 also tried HSE06's lowest. rev-vdW-DF2 relaxed only r²SCAN+rVV10's lowest, or failing that HSE06's. Each of these three functionals has its own lattice, which is held. Forces were brought under 0.025 eV/Å. The charges from −2 to +2 were tried. The screened hybrid is a single point on HSE06's structure. It is r²SCAN with a share of exact exchange that follows the sheet's calculated screening, from 18% at short range to 100% at long range. Spin–orbit coupling is only in the values that name it, which are single points with any moment along the normal. Each listed charge's lowest state in the main cell was tested by our DFT code's search for lower electronic states. A charged cell is corrected to a lone defect by our own form of the dielectric-slab correction (after Komsa and others, Phys. Rev. X 4, 031044), with r²SCAN+rVV10's static polarisabilities and the far atoms' potentials.", "lab_check_and_known_error": "This kind missed its lab check for levels, sites and ionisation energies, and passed it for the type of doping. The levels were measured by tunnelling in Mo and W dichalcogenides on substrates, while these sheets are free, and are themselves uncertain by 0.1 to 0.35 eV. With spin–orbit shifts added, HSE06's one-electron levels missed 21 measured depths by 0.30 eV on average (14% of the gap, against a mark of 10%), mostly by being shallower, and ordered 87% of clearly different pairs rightly. Its charge transition levels missed 12 by 0.29 eV (15%), the screened hybrid's by 0.27 (14%), and both ordered only 55% rightly. HSE06 had the measured type of doping in 24 of 26 cases, and the site, shape or spin in 10 of 14, some of them measured on thicker crystals, and two hosts' ionisation energies missed by 3% on average. Before doubtful measurements were set aside those were 25 of 29, 10 of 15 and, for three hosts, 6%. No formation energy was checked against a measurement. In r²SCAN+rVV10, and mostly in Mo and W dichalcogenides, a cell about twice as large moved formation energies and levels by 0.02 eV on average (under 1% of the mean energy or gap), though a shallow carrier's can move by 0.2. In that functional VASP repeated 49 formation energies to 0.02 eV on average (0.7% of their mean size), and 99 levels to under 0.01 eV (0.3% of the gap). In 59 cases from across this kind, a search with three times the starts found an HSE06 state that was over 0.1 eV lower (4% of a typical gap) at 10 of 195 charges, by up to 0.85 eV, though at none in a Mo or W dichalcogenide.", "definitions": "A defect counts as named while its guests stay near their sites and no other atom leaves its own by most of a bond. Other defects of the same atoms, such as swaps, weren't searched in full. Charge transition levels are thermodynamic, between the lowest shapes and spins found at each charge, and include the weakly screened energy of charging a sheet in vacuum. Of the band gaps, only the screened hybrid's and G₀W₀'s have that energy too, so a level just beyond another method's edge (a negative depth) can be inside a free sheet's gap. The screened hybrid's depths can be a few tenths of an eV too large, as its gap is mostly wider than G₀W₀'s and lacks spin–orbit coupling. A substrate or a dielectric would narrow the gap, and make donors and acceptors shallower. A carrier spreads over the cell if its mean weight on the outer half of the atoms is over 60% of that on all. A charge that is only such a carrier isn't counted, and a method that doesn't hold a charge has no value for its levels. A defect that is positive at mid-gap acts as a donor, and one that is negative as an acceptor, while a neutral one may still be a deep trap. There two charges are given where a level lies within 0.1 eV, and a neutral defect's spread carrier counts as given up. The screening length is 2π times the in-plane polarisability. One-electron levels are Kohn–Sham eigenvalues above that method's valence band, aligned by the far atoms with no charge correction. They're among the ten bands on either side of the last filled one, less those that spread over the cell. Without spin or spin–orbit coupling each holds two electrons. HSE06's solid reservoirs have r²SCAN+rVV10's cells, which are scaled to its own minimum unless they hold layers, chains or molecules. In a limit that is rich in one of the host's elements, the monolayer sets the other's, and no further compound is considered. A method in which the monolayer is unstable against its elements has no such limits. Heights count from the bent sheet, and nearest atoms are in Å from the defect's middle, with z along the normal. Moments are Hirshfeld's. A small v is a vacancy.", "notes": ["The bottom of this sheet's conduction band is a weakly bound state near the vacuum level, so depths from it are less sure.", "At the charge +2, HSE06 didn't hold a further hole at the defect.", "In HSE06 the level to the charge -2 lies well inside the conduction band, and isn't listed."], "host_values": {"lattice_constants_Å": {"HSE06": [2.495], "r²SCAN+rVV10": [2.499], "rev-vdW-DF2": [2.509]}, "bonds_in_HSE06_Å": {"B–N": [1.44]}, "band_gap_eV": {"HSE06": 5.67, "screened hybrid": 7.72, "r²SCAN+rVV10": 5.21, "rev-vdW-DF2": 4.36, "r²SCAN+rVV10 with spin–orbit coupling": 5.21, "G₀W₀ from r²SCAN, on HSE06's structure": 7.34}, "valence_band_from_the_vacuum_eV": {"HSE06": -6.57, "screened hybrid": -7.85, "r²SCAN+rVV10": -6.04, "rev-vdW-DF2": -5.97, "r²SCAN+rVV10 with spin–orbit coupling": -6.04}, "static_screening_length_in_r²SCAN+rVV10_Å": 8.6, "formation_energy_eV_per_formula_unit": {"HSE06": -2.67, "r²SCAN+rVV10": -2.69, "rev-vdW-DF2": -2.55}}, "formation_energy_when_neutral_eV": {"from hcp Zn, α-B and N₂ gas": {"HSE06": 8.26, "r²SCAN+rVV10": 8.08, "rev-vdW-DF2": 7.76}, "on the two limits": "They are lower bounds, since a guest's own compounds with the host's elements may form first, which can raise them by several eV.", "B-rich, with Zn from hcp Zn": {"HSE06": 5.59, "r²SCAN+rVV10": 5.39, "rev-vdW-DF2": 5.21}, "N-rich, with Zn from hcp Zn": {"HSE06": 5.59, "r²SCAN+rVV10": 5.39, "rev-vdW-DF2": 5.21}}, "energy_to_part_it_into_its_two_neutral_defects_eV": {"HSE06": 6.89, "r²SCAN+rVV10": 6.7, "rev-vdW-DF2": 6.51}, "charge_with_the_Fermi_level_at_mid_gap": {"HSE06": "0", "screened hybrid": "0", "r²SCAN+rVV10": "0", "rev-vdW-DF2": "0"}, "charges_stable_within_the_gap": {"HSE06": [0, -1], "screened hybrid": [1, 0, -1]}, "charge_transition_levels": [{"transition": "(+1/0)", "from_the_vacuum_eV": {"HSE06": -7.05, "screened hybrid": -7.35}, "above_the_valence_band_eV": {"HSE06": -0.49, "screened hybrid": 0.5}, "below_the_conduction_band_eV": {"HSE06": 6.15, "screened hybrid": 7.22}}, {"transition": "(0/-1)", "from_the_vacuum_eV": {"HSE06": -1.75, "screened hybrid": -1.83, "r²SCAN+rVV10": -1.82, "rev-vdW-DF2": -1.99, "r²SCAN+rVV10 with spin–orbit coupling": -1.81}, "above_the_valence_band_eV": {"HSE06": 4.82, "screened hybrid": 6.02, "r²SCAN+rVV10": 4.23, "rev-vdW-DF2": 3.98, "r²SCAN+rVV10 with spin–orbit coupling": 4.23}, "below_the_conduction_band_eV": {"HSE06": 0.85, "screened hybrid": 1.7, "r²SCAN+rVV10": 0.98, "rev-vdW-DF2": 0.38, "r²SCAN+rVV10 with spin–orbit coupling": 0.98}}], "agreement_of_the_methods": "HSE06, r²SCAN+rVV10 and rev-vdW-DF2 agree on the sign of the formation energy from the elements, and span 0.50 eV, or 6% of the largest. HSE06, screened hybrid, r²SCAN+rVV10 and rev-vdW-DF2 agree on its charge at mid-gap. From the vacuum, the 2 functionals' (+1/0) levels span 0.30 eV, or 5% of HSE06's gap. From the vacuum, the 4 functionals' (0/-1) levels span 0.24 eV, or 4% of HSE06's gap.", "states": [{"charge": 1, "method": "HSE06", "net_spin_μB": 1, "structure": "One Zn lies 0.32 Å along the normal and 0.52 Å sideways from a site of B, with 2 N at 1.86 and 1.88 Å and 2 B at 2.16 Å. A site of N is empty, and around it B–B is 2.61 Å, against 2.50 Å in the perfect sheet. The two sites are 1.44 Å apart. The sheet bends by 0.4 Å across the cell.", "largest_moments_μB": ["N 0.31", "N 0.13"], "Bader_charges_e": ["Zn +0.78"], "one_electron_levels_in_the_gap_eV": {"HSE06": ["3.84: up, empty, 60% on B, 20% on N, 20% on Zn", "4.31: up, empty, 67% on B, 20% on N, 14% on Zn", "0.22: down, empty, 81% on N, 15% on B", "3.85: down, empty, 60% on B, 20% on N, 20% on Zn", "4.38: down, empty, 66% on B, 20% on N, 13% on Zn"]}, "charge_correction_eV": 0.85, "nearest_atoms": ["Zn 0.00 -0.46 -0.65", "B -1.30 1.21 -0.32", "B 1.31 1.22 -0.31", "N 1.36 -1.71 -0.48", "N -1.39 -1.72 -0.55", "N -1.25 2.61 -0.26", "N 1.24 2.62 -0.26", "N -2.51 0.46 -0.22", "N 2.51 0.46 -0.21", "B 1.26 -3.13 -0.35", "B -1.27 -3.15 -0.38", "B 2.56 -1.00 -0.26", "B -2.58 -1.00 -0.27", "N -0.01 -3.84 -0.34", "B 0.00 3.35 -0.25"]}, {"charge": 0, "method": "HSE06", "net_spin_μB": 0, "structure": "One Zn lies 0.51 Å sideways from a site of B, with 2 N at 1.84 Å and 2 B at 2.11 Å. A site of N is empty, and around it B–B is 2.64 Å, against 2.50 Å in the perfect sheet. The two sites are 1.44 Å apart.", "Bader_charges_e": ["Zn +0.76"], "one_electron_levels_in_the_gap_eV": {"HSE06": ["0.14 (×2): filled, 86% on N, 12% on B", "4.36: empty, 63% on B, 20% on N, 17% on Zn", "4.96: empty, 65% on B, 21% on N, 14% on Zn"], "r²SCAN+rVV10 with spin–orbit coupling": ["0.14 (×4): filled", "3.58 (×2): empty", "4.10 (×2): empty"]}, "nearest_atoms": ["Zn 0.00 -0.46 -0.13", "B -1.32 1.19 -0.07", "B 1.32 1.19 -0.07", "N 1.37 -1.70 -0.12", "N -1.37 -1.70 -0.13", "N -1.25 2.60 -0.05", "N 1.25 2.60 -0.06", "B 1.27 -3.10 -0.10", "B -1.27 -3.10 -0.10", "N 2.54 0.47 -0.07", "N -2.54 0.47 -0.06", "B 2.58 -1.01 -0.08", "B -2.57 -1.01 -0.08", "N 0.00 -3.82 -0.09", "B 0.00 3.33 -0.05"]}, {"charge": -1, "method": "HSE06", "net_spin_μB": 1, "structure": "One Zn lies 0.14 Å along the normal and 0.54 Å sideways from a site of B, with 2 N at 1.88 Å and 2 B at 2.06 Å. A site of N is empty, and around it B–B is 2.59 Å, against 2.50 Å in the perfect sheet. The two sites are 1.44 Å apart. The sheet bends by 0.4 Å across the cell.", "largest_moments_μB": ["B 0.25", "B 0.25", "Zn 0.20"], "Bader_charges_e": ["Zn +0.72"], "one_electron_levels_in_the_gap_eV": {"HSE06": ["0.02: up, filled, 61% on N, 31% on B, 9% on Zn", "0.57: up, filled, 79% on N, 15% on B, 6% on Zn", "0.73: up, filled, 81% on N, 17% on B", "0.90: up, filled, 72% on N, 17% on B, 10% on Zn", "3.84: up, filled, 64% on B, 19% on N, 17% on Zn", "0.37: down, filled, 47% on B, 36% on N, 17% on Zn", "0.60: down, filled, 77% on N, 17% on B, 7% on Zn", "0.75: down, filled, 81% on N, 17% on B", "0.96: down, filled, 72% on N, 17% on B, 11% on Zn", "5.55: down, empty, 66% on B, 17% on N, 16% on Zn"], "r²SCAN+rVV10 with spin–orbit coupling": ["0.05: filled", "0.29: filled", "0.65 (×2): filled", "0.70 (×2): filled", "0.95: filled", "1.00: filled", "3.53: filled", "4.83: empty"]}, "charge_correction_eV": 0.9, "nearest_atoms": ["Zn 0.00 -0.45 -0.33", "B -1.28 1.14 -0.03", "B 1.29 1.15 -0.33", "N 1.36 -1.71 0.01", "N -1.38 -1.71 -0.55", "B 1.26 -3.10 -0.08", "N -1.25 2.59 -0.07", "B -1.27 -3.10 -0.35", "N 1.25 2.59 -0.21", "N 2.54 0.45 -0.05", "N -2.54 0.45 -0.23", "B 2.55 -1.01 0.03", "B -2.57 -1.01 -0.35", "N 0.00 -3.83 -0.22", "B 0.00 3.31 -0.13"]}], "run_times": ["r²SCAN+rVV10 single point in our DFT code (50 atoms): 9 s on 4 vCPUs (AMD EPYC).", "r²SCAN+rVV10 rough relaxations of the search, up to eight in turn, in our DFT code, 14 runs (49 atoms): 62 to 3,998 s each on 4 vCPUs (AMD EPYC, Intel Xeon).", "relaxations with a learned potential, and not DFT (49 atoms): 12 s on one shared H100.", "relaxations with the learned potential PET-MAD, and not DFT (49 atoms): 90 s on 16 vCPUs (Intel Xeon).", "r²SCAN+rVV10 single point in our DFT code, 5 runs (161 to 162 atoms): 28 to 358 s each on 16 vCPUs (AMD EPYC, Intel Xeon).", "r²SCAN+rVV10 relaxation in our DFT code, 6 runs (161 atoms): 125 to 3,273 s each on 16 vCPUs (AMD EPYC, Intel Xeon).", "HSE06 single point in our DFT code (162 atoms): 16 s on one H200.", "HSE06 relaxation in our DFT code, 2 runs (161 atoms): 456 to 1,364 s each on 16 vCPUs (AMD EPYC 9755, Intel Xeon).", "HSE06 relaxation in our DFT code, 5 runs (161 atoms): 26 to 137 s each on one H100.", "HSE06 search for a lower electronic state in our DFT code, 4 runs (161 atoms): 30 to 67 s each on one H100.", "screened hybrid single point in our DFT code (162 atoms): 33 s on one H200.", "screened hybrid single point with a search for a lower electronic state in our DFT code, 4 runs (161 atoms): 57 to 94 s each on one H100.", "rev-vdW-DF2 single point in our DFT code (162 atoms): 27 s on 16 vCPUs (AMD EPYC).", "rev-vdW-DF2 relaxation with a search for a lower electronic state in our DFT code, 4 runs (161 atoms): 273 to 984 s each on 16 vCPUs (AMD EPYC, Intel Xeon).", "r²SCAN+rVV10 search for a lower electronic state in our DFT code, 3 runs (161 atoms): 264 to 579 s each on 16 vCPUs (Intel Xeon).", "r²SCAN+rVV10 spin–orbit single point in our DFT code (162 atoms): 14 s on one H200.", "r²SCAN+rVV10 spin–orbit single point with a search for a lower electronic state in our DFT code, 3 runs (161 atoms): 14 to 28 s each on one H100."]}